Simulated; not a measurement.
{"formula": "MgFe2O4", "space_group": "Imma", "property": "the elastic constants, and the bulk, shear and Young's moduli", "method": {"name": "small strains, starting from the crystal as relaxed in PBEsol", "program": "our DFT code", "run_in": "PBEsol", "as_run": ["Our DFT code strained the relaxed crystal, in PBEsol."], "by_quantity": ["elastic constant C₁₁, elastic constant C₁₂, elastic constant C₁₃, elastic constant C₃₃, elastic constant C₄₄, elastic constant C₆₆: PBEsol; in the model cell's axes, which needn't be the real crystal's"], "in_general": "The cell is strained slightly along each independent direction, its atoms are relaxed, and the elastic constants are read from the stresses, in the ground state's own method and magnetic order. The moduli are Hill's means for a dense polycrystal at 0 K. They say how a perfect crystal gives at first, and nothing of when it yields or breaks. Our DFT code, VASP or ABINIT gives the forces and stresses, and our own scripts fit the constants to them. Outside our DFT code they also relax the atoms, and they correct VASP's stress for its cutoff.", "caveats": ["The ground state's runs didn't search the filling of the open d or f shell, so a state of lower energy, perhaps with a gap, may have been missed.", "The real crystal is a cubic spinel that is mostly inverse, with Mg and Fe mixed on the octahedral sites. This is an ordered model of the wholly inverse one, in Imma, whose a and b axes lie at 45° to the cube's."]}, "notes": ["Our DFT code strained the relaxed crystal, in PBEsol."], "structure": {"cell": {"a": 5.817, "b": 5.945, "c": 8.205}, "sites": [["Mg", "4a", 0, 0, 0], ["Fe", "4c", 0.25, 0.25, 0.25], ["Fe", "4e", 0, 0.25, 0.622], ["O", "8h", 0, 0.0112, 0.2523], ["O", "8i", 0.2422, 0.25, 0.016]], "relaxed_in": "PBEsol", "starting_structure": "a guess, made by putting its elements into the structure of NiFe2O4 from the Materials Project"}, "values": {"bulk_modulus_in_GPa": 161, "shear_modulus_in_GPa": 70, "Young's_modulus_in_GPa": 183}, "notes_on_the_results": {"notes": ["Elastic constants in GPa (atoms relaxed under strains of about 2%, x along a and y in the plane of a and b): C₁₁ = 240, C₁₂ = 109, C₁₃ = 101, C₂₂ = 285, C₂₃ = 147, C₃₃ = 228, C₄₄ = 88.0, C₅₅ = 84.3, C₆₆ = 53.5.", "A polycrystal, by Hill's mean: bulk modulus 161 GPa, shear modulus 69.6 GPa, Young's modulus 183 GPa, Poisson's ratio 0.31."]}, "run_times": {"this_calculation": ["Our DFT code, PBEsol relaxation in a fixed cell for the elastic constants, 7 runs (14 atoms, 12×12×12 k-mesh, spin-polarised): from 2.6 min to 9.8 min (both of those: 5 steps) on 16 vCPUs, summing to 42 min."]}}